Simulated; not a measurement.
{"formula": "Zr5TiZn4", "space_group": "P4/mmm", "property": "surface energy and work function", "of": {"face": "(0 0 1)", "terminations": ["Zn, with Zr at 1.68 Å, Zn at 3.34 Å, Zr at 4.99 Å, Zn at 6.64 Å, Zr at 8.30 Å and Zn at 9.98 Å beneath it as cut", "Zr, with Ti at 1.80 Å beneath it as cut"]}, "method": {"name": "r²SCAN on a slab", "program": "dft", "known_error": "In our r²SCAN tests on four faces of Fe and Ni, work functions were 0.25 to 1.0 eV too low, and Fe's mean surface energy matched measurement; other magnets' are untested."}, "notes": ["The slab was started in the crystal's magnetic order, and no other was tried at the face.", "The surface stress is rough: in our test on one face of a metal, it went from 0.8 to 1.9 N/m with the mesh and the thickness.", "The moments are sizes, for each element's outermost atoms, however deep those lie. Each is within a sphere whose radius is about 0.4 of its atom's shortest bond, so a change in that bond at the face changes the value by that alone.", "The cut breaks 35.8 Zr–Zn (2.89 Å) and 9.0 Zr–Zr (3.35 Å) bonds per nm², for the two new faces together.", "The slab's two sides differ, so its energy and stress are their means, and any pair of numbers is in the order of the terminations.", "The slab is bare and stoichiometric. A learned potential (PET-OMat) chose its cut and starting positions, from which r²SCAN relaxed it, with its middle held. A reconstruction may have been missed, and no other thickness was tried."], "caution": "The crystal's structure or ground state is in some doubt; see the notes after the results.", "structure": {"cell": {"a": 3.341, "c": 16.922}, "sites": [["Zr", "1a", 0, 0, 0], ["Zr", "2g", 0, 0, 0.1957], ["Zr", "2g", 0, 0, 0.3936], ["Ti", "1d", 0.5, 0.5, 0.5], ["Zn", "2h", 0.5, 0.5, 0.0976], ["Zn", "2h", 0.5, 0.5, 0.2948]], "relaxed_in": "r²SCAN", "starting_structure": "a calculated one from the Alexandria database", "slab": {"atoms": 20, "thickness_A": 16.9, "surface_cell": {"a": 4.72, "b": 4.72, "gamma": 90.0}}}, "values": {"mean_surface_energy_J_per_m2": 1.68, "work_function_eV": [4.27, 3.21], "mean_tensile_surface_stress_averaged_over_directions_N_per_m": 2.4, "outer_atoms_move_out_from_slab_middle_A": [{"Zn": -0.01}, {"Zr": -0.1}], "moment_within_spheres_of_topmost_atoms_μB": [{"Ti": 1.21}, {"Ti": 1.21}], "their_moment_within_spheres_in_the_crystal_μB": [{"Ti": 1.37}, {"Ti": 1.37}]}, "ground_state": {"method": "r²SCAN", "program": "dft", "energy_above_hull_meV_per_atom": 12, "magnetic_order": "antiferromagnetic"}, "notes_on_the_results": {"notes": ["The remaining notes are on the crystal's structure and ground state.", "Only some starts reach its moments, and DFT often gives such a metal moments that the real one lacks, so this one's may not be real."]}, "run_times": {"this_property": ["The learned potential PET-OMat, first guess at the structure, which DFT may not use (20 atoms): 8 s on 4 vCPUs (AMD EPYC).", "The learned potential PET-OMat, screening and relaxations of candidate slabs, 4 runs: from 41 s (at most 96 atoms, 1 face) to 2.1 min (at most 116 atoms, 3 faces) on 16 vCPUs, summing to 5.7 min.", "r²SCAN relaxation in a fixed cell, 3 runs (spin-polarised, cell with vacuum): from 27 s (20 atoms, 64 k-points, 4 steps) to 40 min (80 atoms, 18 k-points, 7 steps) on 16 vCPUs, summing to 54 min.", "r²SCAN single point, 6 runs (spin-polarised): from 69 s (20 atoms, 576 k-points) to 27 min (80 atoms, 36 k-points, cell with vacuum) on 16 vCPUs (Intel Xeon), summing to 54 min.", "Together these used 30 vCPU-hours.", "These runs were for 3 cuts of its faces together."]}}